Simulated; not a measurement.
{"formula": "Ce3Mg2Pt3Ga", "space_group": "Amm2", "property": "orbital make-up of the electronic states", "method": {"name": "r²SCAN, with Löwdin's projections of the states", "program": "our DFT code", "known_error": "In our tests on 61 crystals, our DFT code and VASP agreed within 0.05 eV on a centre and 1 point on a share nine times in ten, but another choice of orbitals often changes a share by 10 to 60% of itself, and typically moves a centre by 0.1 eV, or by 0.3 for an early metal's d and 0.7 for a metal's p."}, "notes": ["Our DFT code projects the states on free atoms' orbitals, made orthogonal by Löwdin's method, and our own script averages over energy, so counts and shares are approximate.", "A shell's centre is the mean energy of the middle 80% of its filled states, over all its element's atoms, and its marks are the means around their 10% and 90% points. Its count includes its share of the bonds, so a formally empty shell has one too.", "Energies are from the Fermi level, and states are counted down to −12 eV, or −17 for Ce 5d, Ga 4s and Ga 4p. A shell may have gaps between its marks, so its centre is a mean and needn't be a level. Weight in a distant band can pull a mark far out, and the centre too.", "Densities of states are of both spins, and are converged to about 5%, except beside narrow peaks and in dips. Those at the Fermi level are averaged over about 0.1 eV, so beside a steep edge they take in its tail.", "The rest of the states lies in shells that aren't named, such as most elements' outer s, or in no orbital, as between the atoms. Most metals' empty p shells aren't projected on, so their neighbours' counts and shares take in part of that weight.", "The d shell of Ce is wide enough to take in part of the neighbours' states, so its weight in the filled states and at the Fermi level can be too high.", "These states are calculated without spin–orbit coupling, which would split Ce 4f and Pt 5d.", "The remaining notes are on the crystal's structure and ground state.", "r²SCAN leaves the 4f electron of trivalent Ce at the Fermi level, which can make an insulator a metal. A partly filled 4f shell has several states in r²SCAN, and a calculation can end in one that is up to 0.1 eV per atom above the lowest.", "r²SCAN can give a metal moments that are too large, or that the real one lacks, and can choose the wrong order."], "caution": "The crystal's structure or ground state is in some doubt; see the notes after the results.", "structure": {"cell": {"a": 4.067, "b": 13.074, "c": 7.455}, "sites": [["Ce", "2a", 0, 0, 0], ["Ce", "4d", 0, 0.2029, 0.3551], ["Mg", "4e", 0.5, 0.1172, 0.6866], ["Pt", "2a", 0, 0, 0.5579], ["Pt", "4e", 0.5, 0.1641, 0.0653], ["Ga", "2b", 0.5, 0, 0.3327]], "relaxed_in": "r²SCAN", "starting_structure": "a calculated one, made by putting other elements into a structure from the Materials Project or the Crystallography Open Database and relaxing it with the learned potential PET-OMat"}, "values": {"filled_shells": {"Ce 5d": {"electrons_per_atom": 2.4, "centre_eV": -2.54, "lower_mark_eV": -4.8, "upper_mark_eV": -0.3}, "Ce 4f": {"electrons_per_atom": 1.2, "centre_eV": -0.33, "lower_mark_eV": -2.4, "upper_mark_eV": -0.1}, "Pt 5d": {"electrons_per_atom": 9.0, "centre_eV": -3.58, "lower_mark_eV": -4.3, "upper_mark_eV": -2.8}, "Ga 4s": {"electrons_per_atom": 1.3, "centre_eV": -6.39, "lower_mark_eV": -8.0, "upper_mark_eV": -1.9}, "Ga 4p": {"electrons_per_atom": 2.2, "centre_eV": -2.64, "lower_mark_eV": -5.1, "upper_mark_eV": -0.3}}, "states_at_the_fermi_level_per_eV_per_atom": 1.27, "mean_states_per_eV_per_atom_in_ranges_from_the_fermi_level": {"−1.5 to 0 eV": 0.68, "−0.3 to 0 eV": 1.49, "0 to 0.3 eV": 1.09, "0 to 1.5 eV": 2.05}, "shares_at_the_fermi_level_percent": {"Ce 4f": 54, "Ce 5d": 23, "Ga 4p": 6, "Pt 5d": 4, "the rest": 12}, "states_at_the_fermi_level_per_eV_per_atom_of_its_element": {"Ce 5d": 0.89, "Ce 4f": 2.07, "Pt 5d": 0.15, "Ga 4s": 0.044, "Ga 4p": 0.71}}, "ground_state": {"method": "r²SCAN", "program": "our DFT code", "energy_above_hull_meV_per_atom": 9, "magnetic_order": "ferromagnetic", "kind_of_order_is_decided_in_this_method": false}, "notes_on_the_results": {"notes": ["Within 1.5 eV of the Fermi level the density of states, per eV and atom and averaged over about 0.1 eV, is highest (4.23) at the upper end of that range. Within 1.5 eV of the Fermi level it is lowest (0.34) at −1.40 eV.", "The remaining notes are on the crystal's structure and ground state.", "The magnetic order is undecided, since the runs disagree on how the lowest states rank.", "The magnetic order is in doubt, since the runs that ranked the orders may have filled the orbitals differently."]}, "run_times": {"this_property": ["Our DFT code, r²SCAN single point with density of states (9 atoms, 324 k-points, 1,600-point k-mesh for the density of states, spin-polarised): 5.7 min on 16 vCPUs (AMD EPYC)."]}}